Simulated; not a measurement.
{"material": "amorphous Zr₈₀Ti₂₀", "nominal_atomic_percent": {"Ti": 20.0, "Zr": 80.0}, "how_its_cells_were_made": "The learned potential PET-MAD-S 1.6 cooled 6 melts of about 100 atoms (starting temperature 1800 to 2000 K) at 42 to 140 K/ps, with its pressure corrected to DFT's, to 45% of their starting temperature, and then to 300 K in a few ps. VASP, in r²SCAN at one k-point, without spin, then relaxed each glass's atoms and volume at 0 K. So fast a quench leaves more disorder than a real glass has, and the composition may really crystallise or unmix.", "cells": 3, "density": {"method": "The volume that VASP's r²SCAN gave after the learned potential's quench.", "known_error": "Against 31 measured amorphous metals it was 3% high on average, and its root-mean-square error in a change was 9%.", "g_per_cm3": 6.2}, "resistivity": {"method": "Calculated by the Kubo–Greenwood formula, in r²SCAN without spin, by our plane-wave PAW DFT code, at 500 eV on a shifted 3×3×3 mesh. The formula's delta function is broadened to a half-width of 0.1 eV at 1/e of its height. The cells' conductivities are averaged over the axes and then over the cells. The structure is VASP's relaxed one, with no thermal motion, so the temperature enters only by the Fermi function. Spin–orbit coupling, localisation beyond the cell, and a real sample's impurities, voids and surfaces are left out.", "known_error": "It narrowly missed our bar on 93 measured amorphous metals with under 40% of Mn, Fe and Co. It was about 10% low on average, and the root-mean-square error of the logarithm was 26% (32% among films), against 53% for one constant. By a split made afterwards, the 71 that are based on transition metals give 21% against 28%, with 83% of clearly different pairs in the right order, where our bar is 85%. All ten that measure over 300 µΩ cm came out at 0.4 to 0.7 of that. Only one of the 93 held nitrogen, and none was a boride or phosphide of an early transition metal.", "numerical_tests": "In tests on other cells, a 4×4×4 mesh moved seven resistivities by −2 to +7%. In PBEsol, 200 atoms moved three glasses' by about 1%, and raised a better conductor's by 19%. Our own sum on VASP's matrix elements agreed within 3% in three cells, in r²SCAN and PBEsol.", "cautions": ["Some of these results are doubtful; see the notes after them."], "at_300_k_microohm_cm": 149.0, "its_standard_error_over_the_cells": 3.0, "by_cell_microohm_cm": {"1": 143.0, "2": 153.0, "3": 150.0}, "at_other_broadenings_microohm_cm": {"0.05 eV": 155.0, "0.2 eV": 145.0, "0.4 eV": 138.0}, "notes_on_the_results": {"cautions": ["In cell 3, the program found no broadening at which the conductivity is level at 300 K.", "Among the checked alloys that were calculated at 100 to 200 µΩ cm, one constant did as well as this method (22%), so a small difference from another such alloy may not be real."]}}, "thermal_conductivity": {"method": "The electrons' part is from the same Kubo–Greenwood sums, in r²SCAN without spin, by our plane-wave PAW DFT code. The vibrations' part is by the harmonic theory of Allen and Feldman, in r²SCAN without spin, by our plane-wave PAW DFT code. That relaxed the atoms of cells 1 and 2 again, and found the force constants by perturbation theory, at 500 eV and Γ with the levels smeared by 0.2 eV. They were interpolated to 4×4×4 wavevectors, and the theory's delta function was given a standard deviation of 0.45 to 0.46 meV. The structure is frozen at every temperature. Anharmonicity and the long free paths of sound waves are left out.", "known_error": "It failed our check on 17 totals from laboratories, with a root-mean-square error of the logarithm of 44%, against 42% for a guess from one resistivity for all. Without one paper's three Fe–Sn films, whose values are indirect, those are 27 and 39%. By a split made afterwards, the seven non-magnetic ones, all bulk glasses of Zr or Pd, give 9 and 15%, but are too few to judge by. The electrons' part has the resistivity's error. In five non-magnetic glasses the vibrations' part was 0.4 to 0.8 of what the measured total leaves after the Wiedemann–Franz law. Only room temperature was compared.", "total_at_300_k_w_per_m_k": 5.61, "electrons_part_at_300_k_w_per_m_k": 5.0, "their_lorenz_number_v2_per_k2": 2.48e-08, "vibrations_part_at_300_k_w_per_m_k": 0.62, "total_by_temperature_w_per_m_k": {"100 K": 2.15, "150 K": 3.04, "200 K": 3.9, "250 K": 4.76, "300 K": 5.61, "400 K": 7.33, "500 K": 9.07, "600 K": 10.8}}, "thermopower": {"method": "The same Kubo–Greenwood sums, in r²SCAN without spin, by our plane-wave PAW DFT code.", "known_error": "It isn't converged in the mesh or the broadening, and halving or doubling that flipped its sign in about a third of 270 alloys. In three papers' nine glasses, eight of them based on Ca or Ga, its sign was right, and its root-mean-square error was 4 µV/K, against 6 for guessing zero. It didn't follow their changes with composition.", "at_300_k_microvolt_per_k": 2.3, "its_standard_error_over_the_cells": 1.0, "at_other_broadenings_microvolt_per_k": {"0.05 eV": 1.3, "0.2 eV": 1.6}}, "density_of_states": {"method": "Our sums over the same levels, in r²SCAN without spin, by our plane-wave PAW DFT code, each broadened by exp(−x²/s²) with s = 0.15 eV, and counting both spins.", "known_error": "It wasn't checked against measurements. A measured Sommerfeld coefficient is larger than the bare one, by the electrons' coupling to vibrations and spins.", "at_the_fermi_level_per_ev_and_atom": 1.2, "bare_sommerfeld_coefficient_mj_per_k2_and_mole_of_atoms": 2.9, "by_depth_below_the_fermi_level_per_ev_and_atom": {"0.5 eV": 1.44, "1 eV": 1.39, "1.5 eV": 1.2, "2 eV": 1.02, "2.5 eV": 1.18, "3 eV": 0.49, "3.5 eV": 0.28, "4 eV": 0.22, "4.5 eV": 0.11, "5 eV": 0.08, "5.5 eV": 0.05, "6 eV": 0.0, "6.5 eV": 0.0, "7 eV": 0.0, "7.5 eV": 0.0, "8 eV": 0.0}}, "thermodynamics": {"method": "Our harmonic sums over the modes of cells 1 and 2, in r²SCAN without spin, by our plane-wave PAW DFT code, at constant volume and with no part for electrons or spins.", "known_error": "They weren't checked against measurements. They leave out anharmonicity, expansion, the glass transition and the configurational entropy.", "heat_capacity_j_per_g_k": {"100 K": 0.218, "150 K": 0.259, "200 K": 0.276, "250 K": 0.285, "300 K": 0.29, "400 K": 0.295, "500 K": 0.298, "600 K": 0.299}, "vibrational_entropy_at_300_k_j_per_k_and_mole_of_atoms": 38.7, "zero_point_energy_mev_per_atom": 25.4}, "notes_on_the_results": {"remarks": ["3 of the 6 melts showed Bragg peaks at first, and ended amorphous only when cooled again, faster.", "3 of the 6 melts ended with crystallites or stacked layers, and are left out."]}, "run_times": ["r²SCAN ground state and Kubo–Greenwood sums in our DFT code, 3 runs (100 atoms): 407 to 447 s each on 16 vCPUs (AMD EPYC).", "r²SCAN relaxation, perturbation theory and Allen–Feldman sums in our DFT code, 2 runs (100 atoms): 4,390 to 4,579 s each on 16 vCPUs (AMD EPYC)."]}